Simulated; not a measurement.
{"formula": "Ba2Pt4In3Sb", "space_group": "P-4m2", "property": "relaxed structure and formation energy", "method": {"name": "r²SCAN", "program": "our DFT code", "known_error": "On alloys and other crystals with few anions or none in our tests, it missed measured formation enthalpies by 0.05 eV per atom and volumes by 1.5% on average. Its competing phases and elements may have used any of our builds. Put on one zero, their energies agreed within 0.13 meV per atom in nine of ten, but about one magnetic run in fifty ended in another state."}, "notes": ["A learned potential took the relaxation's first steps, and DFT finished it. No distortion of lower symmetry was looked for, except any that an order of spins or orbitals brings, so the crystal may be unstable against one.", "The values with spin–orbit coupling rest on a further run, with no atom moved. All the others leave it out. In our tests on six compounds, our DFT code and VASP differed by 0.01 eV per atom on average in the coupling's effect on the formation energy.", "The hull is built from a list of measured and predicted phases of these elements, in the same method. Most of those were relaxed by a learned potential and then loosely by DFT, which in a few left the potential's cell as it was.", "In our tests the cohesive energies of 22 transition metals missed by 0.4 eV per atom on average, and a compound carries its elements' errors in proportion.", "The states at the Fermi level are averaged over about 0.1 eV.", "A label such as Pt1 counts that element's sites, in the structure's order.", "Our list of phases has no other structure of this formula, so none was compared."], "values": {"formation_energy_eV_per_atom": -0.827, "energy_above_hull_meV_per_atom": 23, "cohesive_energy_eV_per_atom": 4.48, "band_gap_eV": 0.0, "states_at_fermi_level_per_eV_per_atom": 0.37, "unenhanced_sommerfeld_coefficient_mJ_per_K2_per_mol_of_atoms": 0.86, "density_g_per_cm3": 10.33, "volume_Å3_per_atom": 24.45, "magnetic_order": "none", "formation_energy_with_spin_orbit_eV_per_atom": -0.792, "band_gap_with_spin_orbit_eV": 0.0, "states_at_fermi_level_with_spin_orbit_per_eV_per_atom": 0.38, "dimensions_of_bonding": 3, "is_polar": false, "nearest_neighbours_Å": {"Pt–In": 2.72, "Pt–Sb": 2.72, "Ba–Pt": 3.48}, "neighbours": {"Ba": "8 Pt (4 at 3.48 and 4 at 3.73 Å), 7 In (6 at 3.64 and 1 at 3.76 Å) and 2 Sb at 3.64 Å", "Pt1 and Pt2": "4 In at 2.73 Å, 4 Pt at 3.42 Å and 4 Ba at 3.48 Å", "Pt3": "3 In at 2.72 Å, 2 Sb at 2.72 Å and 4 Ba at 3.73 Å", "In1": "4 Pt at 2.72 Å, 4 Sb at 3.42 Å and 4 Ba at 3.64 Å", "In2": "5 Pt (1 at 2.72 and 4 at 2.73 Å) and 5 Ba (4 at 3.64 and 1 at 3.76 Å)", "Sb": "4 Pt at 2.72 Å, 4 In at 3.42 Å and 4 Ba at 3.64 Å"}, "lowest_mixture_of_other_formulas": [{"formula": "Ba4Pt9In13", "space_group": "P-6m2", "share_of_atoms": 0.433, "formation_energy_eV_per_atom": -0.765, "structure_is_by_analogy": true}, {"formula": "BaPtSb", "space_group": "P-6m2", "share_of_atoms": 0.3, "formation_energy_eV_per_atom": -1.094, "structure_is_from": "the Materials Project"}, {"formula": "PtIn", "space_group": "P6_3/mmc", "share_of_atoms": 0.167, "formation_energy_eV_per_atom": -0.626, "structure_is_from": "OQMD"}, {"formula": "BaPt2", "space_group": "Fd-3m", "share_of_atoms": 0.1, "formation_energy_eV_per_atom": -0.863, "structure_is_from": "the Materials Project"}], "energy_above_that_mixture_meV_per_atom": 23}, "structure": {"cell": {"a": 4.835, "c": 10.458}, "sites": [["Ba", "2g", 0, 0.5, 0.2394], ["Pt", "1a", 0, 0, 0], ["Pt", "1b", 0.5, 0.5, 0], ["Pt", "2g", 0, 0.5, 0.6192], ["In", "1c", 0.5, 0.5, 0.5], ["In", "2g", 0, 0.5, 0.8797], ["Sb", "1d", 0, 0, 0.5]], "relaxed_in": "r²SCAN", "before_relaxation": {"source": "a calculated one from the Alexandria database", "space_group": "P-4m2", "cell": {"a": 4.871, "c": 10.559}, "sites": [["Ba", "2g", 0, 0.5, 0.2395], ["Pt", "1a", 0, 0, 0], ["Pt", "1b", 0.5, 0.5, 0], ["Pt", "2g", 0, 0.5, 0.6204], ["In", "1c", 0.5, 0.5, 0.5], ["In", "2g", 0, 0.5, 0.8796], ["Sb", "1d", 0, 0, 0.5]]}}, "notes_on_the_results": {"notes": ["The formation energy is relative to bcc Ba, fcc Pt, tetragonal In and rhombohedral Sb.", "No lower state came from starting with parallel or opposed spins."]}, "run_times": {"relaxation_and_ground_state": ["The learned potential PET-MAD, first guess at the structure, which DFT may not use (10 atoms): 14 s on 4 vCPUs (AMD EPYC).", "Our DFT code, r²SCAN single point, 10 runs: from 15 s (10 atoms, 128 k-points, light settings) to 41 s (20 atoms, 64 k-points, spin-polarised, light settings) on 4 vCPUs (AMD EPYC), summing to 4.5 min.", "Our DFT code, r²SCAN single point (20 atoms, 64 k-points, spin-polarised, light settings): 20 s on 16 vCPUs (AMD EPYC).", "Our DFT code, r²SCAN relaxation (10 atoms, 192 k-points, 4 steps): 13 s on 16 vCPUs (AMD EPYC).", "Our DFT code, r²SCAN single point with band energies (10 atoms, 192 k-points, bands at 121 k-points): 18 s on 16 vCPUs (AMD EPYC).", "Our DFT code, r²SCAN single point with density of states (10 atoms, 72 k-points, 576-point k-mesh for the density of states): 26 s on 4 vCPUs (AMD EPYC).", "Our DFT code, r²SCAN+SOC single point with density of states (10 atoms, 72 k-points, 576-point k-mesh for the density of states): 33 s on 16 vCPUs (AMD EPYC).", "Together these used 43 vCPU-minutes."]}}